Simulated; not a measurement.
{"material": "amorphous Y₀.₇Al₀.₃O₁.₀₉N₀.₂₇ on monolayer WS₂", "family": "amorphous insulators on monolayer channels", "design": {"channel": "WS2", "host": "Y", "guest": "Al", "share": 0.3, "nitrogen": 0.2}, "what": "band alignment of amorphous Y₀.₇Al₀.₃O₁.₀₉N₀.₂₇ and monolayer WS₂, as the mean of 16 stacks", "method": "A stack is periodic, with one perfect trigonal prismatic sheet of 12 formula units between the two faces of a film of the insulator. The film was melted and quenched alone by the learned potential PET-MAD, with every mass set to 25 u, and four hydrogens on each face, which extra anions balance (two H₂O in an oxide). Restraints kept it within 21 Å, the anions apart, and each hydrogen on an anion near its face. That potential, with D3's dispersion, laid the sheet on the film and set the stack's height. Then r²SCAN+rVV10 relaxed its atoms for up to about eight steps at Γ, and r²SCAN at one other k-point lined up the sheet and the film's middle by the potentials at their atoms. The insulator's edges are medians over 6 cells of the glass alone, which PET-MAD quenched and r²SCAN relaxed. They are from PBE0 with 1/ε∞ of exact exchange, in one snapshot of PET-MAD's zero-point and 300 K vibrations. The sheet is cut from the 2H crystal, as r²SCAN+rVV10 relaxes that. Its edges are the free sheet's in HSE06, each moved as spin–orbit coupling moves r²SCAN's. The code is our DFT code, but for the crystal, the spin–orbit shifts and the glass's ε∞, which are VASP's. The optical permittivity is from r²SCAN in VASP.", "check_against_measurements": {"summary": "This method failed its check, against 20 barriers for holes by photoemission on MoS₂ and WS₂ of one or more layers. A change of insulator was 1.31 eV off (root mean square), where 0.5 was allowed and predicting no change gives 1.28. The values were 1.0 eV off, and the worst, one each of TiO₂ and ZnO, 2.5 eV. Three changes of channel on silica were 0.95 eV off, against 0.57. Six conduction edges by internal photoemission were from 0.4 eV too low to 1.4 eV too high. These figures are from before hydrogen was tethered to the anions in the melt. The channel's gap, which the barrier for electrons subtracts, is unchecked, as are the density, the permittivity and the bonds.", "properties": {}}, "caveats": ["The barriers rest on the dipoles of the film's faces, which the potential and the assumed amount of hydrogen set, and the standard errors leave that out. The potential feels no long-range field, and nothing keeps a film unpolarised. So a stack's barriers are for the film's middle, between faces whose own can differ by 2 eV. An insulator that is grown on a sheet may meet it quite differently, and its screening of the sheet's gap isn't included.", "A stack has a gap if r²SCAN gives it over 0.3 eV at its one k-point. The others are averaged in, and the mean is unsound if they are the majority.", "By our own rule, a cell is partly crystallised if its cations' strongest Bragg peak is over half a perfect crystal's. Glassy ones have 0.15 to 0.4 of it, and some lie between.", "The hybrid's gaps of these glasses can miss those of real films by about 2 eV either way. Silica's is 9.9 eV against a measured 8.9 (Afanas'ev and Stesmans, 2000).", "The quick quench leaves defects in some films, such as molecules of water, or silicon with under four anions."], "against_photoemission": "This very pair wasn't compared. In the check's Y₂O₃ on monolayer WS₂, the barrier for holes is 1.40 eV below one group's measured value. Nitrogen moves the valence edge, and this design may miss by another amount.", "percent_of_stacks_with_a_gap": 75.0, "channel_gap_ev": 2.09, "values": {"electron_barrier_ev": 2.818, "hole_barrier_ev": -0.444, "insulator_gap_ev": 4.463, "density_g_cm3": 4.509, "optical_permittivity": 3.971}, "standard_errors_of_sampling": {"electron_barrier_ev": 0.128, "hole_barrier_ev": 0.113, "insulator_gap_ev": 0.124, "density_g_cm3": 0.066, "optical_permittivity": 0.037}, "standard_deviation_between_stacks_ev": 0.379, "with_the_glass_edges_from": {"r2scan": {"electron_barrier_ev": 2.338, "hole_barrier_ev": -1.322}, "hse06": {"electron_barrier_ev": 2.549, "hole_barrier_ev": -0.746}, "dielectric_dependent_pbe0_at_rest": {"electron_barrier_ev": 2.892, "hole_barrier_ev": -0.358}}, "partly_crystallised_but_counted_with_the_rest": {"stacks": "0 of 16", "cells_of_the_glass": "0 of 6"}, "estimate_for_four_sheets": {"how": "No such stack was calculated. Four free sheets' edges are placed by the potentials at their outermost sheet's atoms, in the monolayer's line-up. They are from a 6×6 k-mesh, which can widen the gap by about 0.1 eV.", "electron_barrier_ev": 2.853, "hole_barrier_ev": -0.063, "channel_gap_ev": 1.674}, "definitions": "The barrier for holes is the channel's valence edge less the insulator's, and that for electrons is the insulator's conduction edge less the channel's. By our own rule, the glass's valence edge passes over one filled level for every 20 anions, which in oxides usually puts it 0.2 to 0.7 eV under the highest, and with nitrogen can put it further. Its conduction edge passes over up to as many empty levels that are spread over fewer than ten atoms.", "run_times": ["r²SCAN and HSE06 on the channel in our DFT code, 2 runs (3 to 12 atoms): 22 to 28 s each on 16 vCPUs (AMD EPYC, Intel Xeon).", "melt, quench and vibrations of the glass with PET-MAD, 6 runs (104 atoms): 1,314 to 2,002 s each on 4 vCPUs (AMD EPYC, Intel Xeon).", "r²SCAN relaxation of the glass in our DFT code, 6 runs (104 atoms): 103 to 409 s each on 16 vCPUs (AMD EPYC, Intel Xeon).", "levels of the glass in our DFT code, once with HSE06 and twice with dielectric-dependent PBE0, 6 runs (104 atoms): 169 to 601 s each on 16 vCPUs (AMD EPYC, Intel Xeon).", "melt and quench of the film with PET-MAD, 16 runs (130 atoms): 887 to 4,078 s each on 4 vCPUs (AMD EPYC, Intel Xeon).", "relaxation of the sheet on the film with PET-MAD and D3, 16 runs (166 atoms): 434 to 767 s each on 4 vCPUs (AMD EPYC).", "r²SCAN+rVV10 relaxation of the stack in our DFT code, 16 runs (166 atoms): 81 to 273 s each on 16 vCPUs (AMD EPYC, Intel Xeon)."]}